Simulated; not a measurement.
{"formula": "LiRh2Si2", "space_group": "P4/mbm", "property": "plasma frequency and Fermi velocity", "method": {"name": "r²SCAN", "program": "The DFT code and BoltzTraP2 26.3.1", "known_error": "In our tests on 28 metals, its plasma frequencies missed the measured ones by 13% in the median and were mostly too high, most of all in the magnets Fe and FeSn, at 1.7 and 2.6 times the measured."}, "notes": ["BoltzTraP2 interpolated the bands from 165 irreducible k-points. The sums over the Fermi surface are at 300 K, without spin–orbit coupling. The plasma frequency is Drude's, unscreened. All electrons are taken to have one mean free path λ, which isn't calculated. Correlations that make electrons heavier are left out."], "structure": {"cell": {"a": 6.988, "c": 2.737}, "sites": [["Li", "2a", 0, 0, 0], ["Rh", "4h", 0.1496, 0.6496, 0.5], ["Si", "4g", 0.3547, 0.8547, 0]], "relaxed_in": "r²SCAN", "starting_structure": "a calculated one from the Materials Project"}, "values": {"plasma_frequency_eV": 4.24, "rms_fermi_velocity_1e5_m_per_s": 6.53, "resistivity_times_mean_free_path_1e-16_ohm_m2": 19.3, "lowest_plasma_frequency_eV": 4.09, "highest_plasma_frequency_eV": 4.54, "resistivity_times_mean_free_path_along_best_axis_1e-16_ohm_m2": 16.5, "resistivity_times_mean_free_path_along_worst_axis_1e-16_ohm_m2": 21.1}, "ground_state": {"method": "r²SCAN", "program": "dft", "energy_above_hull_meV_per_atom": 2, "magnetic_order": "none"}, "notes_on_the_results": {"notes": ["The plasma frequency is 4.09 eV in the ab plane and 4.54 along c, with a root mean square of 4.24. On their own k-mesh, these sums have 0.22 states per eV and atom at the Fermi level.", "The resistivity times λ is 21.1 × 10⁻¹⁶ Ω m² in the ab plane and 16.5 along c, with a harmonic mean of 19.3."]}, "run_times": {"this_property": ["r²SCAN single point with band energies (10 atoms, 350 k-points, bands at 72 k-points): 13 s on 4 vCPUs (AMD EPYC).", "r²SCAN single point with band energies, 2 runs (10 atoms, 350 k-points): 7 s (bands at 320 k-points) and 9 s (bands at 165 k-points) on 16 vCPUs (AMD EPYC).", "BoltzTraP2, band interpolation and Boltzmann transport, 2 runs (10 atoms, 6 bands): 10 s (72 irreducible k-points) and 11 s (165 irreducible k-points) on 4 vCPUs (AMD EPYC).", "Together these used 6.5 vCPU-minutes."]}}